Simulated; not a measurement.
{"formula": "Sc2Ru3Al2", "space_group": "C2/m", "property": "Mössbauer parameters", "of": {"nucleus": "99Ru"}, "method": {"name": "r²SCAN", "program": "dft", "known_error": "In our tests its isomer shifts missed 11 measured ones by 0.06 mm/s on average, of a range of 1.9."}, "notes": ["The parameters are for atoms at rest. Velocities are for the γ ray of 89.4 keV. The coupling is eQVzz, for the excited level's tabulated quadrupole moment Q of +231 mb (Stone, IAEA, INDC(NDS)-0833, 2021). A site's number counts its element's sites in the structure's order.", "The isomer shift is against Ru metal, from the density at the nucleus by a straight line that is fitted to the measured shifts of 11 sites. Four of those are complex ions, which we calculated in salts of our own choice. We haven't compared this nucleus's calculated couplings with measured ones.", "Where the asymmetry is near 1, the signs and Vzz's axis say little."], "caution": "Some of these results are doubtful; see the notes after them.", "structure": {"cell": {"a": 7.878, "b": 4.343, "c": 6.677, "beta": 106.98}, "sites": [["Sc", "4i", 0.2951, 0, 0.8526], ["Ru", "2a", 0, 0, 0], ["Ru", "4i", 0.4118, 0, 0.3126], ["Al", "4i", 0.1177, 0, 0.3981]], "relaxed_in": "r²SCAN", "starting_structure": "a calculated one from the Alexandria database"}, "values": {"sites": {"Ru1": {"isomer_shift_mm_per_s": -0.27, "quadrupole_coupling_mm_per_s": -0.37, "Vzz_1e21_V_per_m2": -4.76, "asymmetry": 0.52, "Vzz_axis": "towards a neighbouring Al"}, "Ru2": {"isomer_shift_mm_per_s": -0.17, "quadrupole_coupling_mm_per_s": 0.16, "Vzz_1e21_V_per_m2": 2.04, "asymmetry": 0.97}}, "mean_isomer_shift_mm_per_s": -0.2}, "ground_state": {"method": "r²SCAN", "program": "dft", "energy_above_hull_meV_per_atom": 58, "magnetic_order": "none"}, "notes_on_the_results": {"notes": ["At Ru2 the asymmetry is so near 1 that the quadrupole coupling and Vzz have no sign.", "By Löwdin's projections, Ru1's d orbitals hold 7.57 electrons, and dxy + dx²−y² − (dxz + dyz)/2 − dz² is +0.07, with z along the axis of Vzz; Ru2's d orbitals hold 7.51 electrons, and dxy + dx²−y² − (dxz + dyz)/2 − dz² is −0.14, with z along the axis of Vzz. These counts move charge from anions to cations, so they compare only between sites with like neighbours, and to about 0.03 electron. A positive imbalance makes Vzz more positive, but uneven p orbitals, which aren't counted, often outweigh it."]}, "run_times": {"this_property": ["r²SCAN single point with electric field gradients, 2 runs (7 atoms): 15 s (1,800 k-points) and 23 s (3,750 k-points) on 16 vCPUs (AMD EPYC).", "r²SCAN single point (7 atoms, 810 k-points): 37 s on 4 vCPUs (AMD EPYC).", "Together these used 13 vCPU-minutes."]}}